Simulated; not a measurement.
{"formula": "K3Mo2O7Br", "space_group": "P6_3/mmc", "property": "band gap under pressure", "method": {"name": "r²SCAN, from cells of slightly less and more volume with the shape and atoms relaxed, at 0 K", "program": "dft", "known_error": "In our tests of r²SCAN on nine mostly stiff crystals without moments, the gap's dE/d ln V was on average 1.0 eV from the measured one and its dE/dP 7 meV per GPa, though a soft crystal's error per GPa can be many times that."}, "notes": ["The remaining notes are on the crystal's structure and ground state.", "In a wide-gap oxide of Ti, V, Nb, Ta, Mo or W, the gap in r²SCAN is typically 0 to 15% below the measured edge of absorption, by our tests."], "caution": "Some of these results are doubtful; see the notes after them.", "structure": {"cell": {"a": 5.997, "c": 15.626}, "sites": [["K", "2c", "1/3", "2/3", 0.25], ["K", "4f", "1/3", "2/3", 0.5409], ["Mo", "4e", 0, 0, 0.13], ["O", "2b", 0, 0, 0.25], ["O", "12k", 0.157, 0.314, 0.0917], ["Br", "2d", "1/3", "2/3", 0.75]], "relaxed_in": "r²SCAN", "starting_structure": "a calculated one from the Materials Project"}, "values": {"gap_slope_with_pressure_meV_per_GPa": 32.6, "gap_slope_with_log_volume_eV": -0.9, "least_direct_gap_slope_with_log_volume_eV": -0.9, "hydrostatic_bulk_modulus_GPa": 27.6}, "ground_state": {"method": "r²SCAN", "program": "dft", "energy_above_hull_meV_per_atom": 12, "band_gap_eV": 3.5, "magnetic_order": "none"}, "notes_on_the_results": {"notes": ["With 2% less and more volume (steps of 0.02 in ln V), and the shape and atoms relaxed, the pressure changes by +0.59 and −0.52 GPa, which is a bulk modulus of 27.6 GPa. Each 1% of volume changes a by 0.44% and c by 0.13%.", "The r²SCAN gap changes by +18 meV when squeezed and by −18 meV when stretched, so dE/d ln V is −0.90 eV and dE/dP is 32.6 meV per GPa.", "The gap stays direct, so the least direct gap has nearly the same slope.", "A slope of under 1 eV in the volume is within the method's error, so even its sign is unsure."]}, "run_times": {"this_property": ["r²SCAN relaxation in a fixed cell, 5 runs (26 atoms, 147 k-points): from 12 s (1 step) to 25 s (5 steps) on 16 vCPUs (AMD EPYC), summing to 88 s.", "r²SCAN single point with band energies, 3 runs (26 atoms, 32 k-points, bands at 21 k-points): 9 to 10 s each on 16 vCPUs (AMD EPYC), summing to 28 s.", "Together these used 31 vCPU-minutes."]}}